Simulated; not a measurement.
{"formula": "Rb4SnSiSe6", "space_group": "P1", "property": "refractive index and optical absorption", "method": {"name": "r²SCAN+rVV10 by independent particles, moved to HSE06's gap, without excitons, local fields, phonons or spin–orbit coupling", "program": "dft", "known_error": "In our tests on 54 crystals with direct gaps over 1.2 eV, it missed the refractive index measured below the gap by 3% on average, while Abbe numbers were about a quarter too high, and absorption near the edge was often only half the measured."}, "notes": ["The onsets share the error of HSE06's gap. In our tests on 150 semiconductors to which it gave 1 to 4 eV, HSE06 missed the measured gap by 0.3 eV on average, and was up to about 1 eV too narrow in ionic ones.", "The remaining notes are on the crystal's structure and ground state.", "The gap in r²SCAN+rVV10 is typically 20 to 30% too narrow, by our tests."], "values": {"refractive_index_at_long_wavelengths": 2.06, "electronic_permittivity": 4.25, "refractive_index_at_589_nm": 2.17, "refractive_index_at_589_nm_by_polarisation": {"at 9° from a": 2.07, "at 39° from c": 2.22, "at 44° from b": 2.22}, "birefringence_at_long_wavelengths": 0.126, "birefringence_at_589_nm": 0.152, "abbe_number": 12, "onset_of_direct_absorption_at_1_per_μm_eV": 2.96, "onset_above_band_gap_eV": 0.17, "onset_of_direct_absorption_at_10_per_μm_eV": 3.72, "direct_absorption_at_589_nm_per_μm": 0, "efficiency_of_an_ideal_solar_cell_0.5_μm_thick_by_direct_absorption_percent": 5.0}, "structure": {"cell": {"a": 7.11, "b": 7.703, "c": 8.907, "alpha": 73.39, "beta": 70.14, "gamma": 65.38}, "sites": [["Rb", "1a", 0, 0, 0], ["Rb", "1a", 0.1776, 0.3966, 0.2581], ["Rb", "1a", 0.4266, 0.7525, 0.4467], ["Rb", "1a", 0.7414, 0.6563, 0.8164], ["Sn", "1a", 0.7145, 0.1483, 0.4442], ["Si", "1a", 0.4498, 0.2631, 0.8177], ["Se", "1a", 0.257, 0.5683, 0.8531], ["Se", "1a", 0.3382, 0.1781, 0.6342], ["Se", "1a", 0.4657, 0.0328, 0.0365], ["Se", "1a", 0.701, 0.4028, 0.2023], ["Se", "1a", 0.796, 0.2497, 0.6629], ["Se", "1a", 0.9242, 0.8082, 0.4091]], "relaxed_in": "r²SCAN+rVV10", "starting_structure": "a calculated one from the Open Quantum Materials Database"}, "ground_state": {"method": "r²SCAN+rVV10", "program": "dft", "energy_above_hull_meV_per_atom": 5, "magnetic_order": "none"}, "notes_on_the_results": {"notes": ["Every transition is moved up by 0.60 eV, which makes the least direct gap 2.79 eV, as in HSE06. That is also its band gap.", "The transition across r²SCAN+rVV10's least direct gap, at Γ, is weak: its Kane energy 2|p|²/m is 0.02 eV, as a mean over polarisations. The first transition at that point whose mean Kane energy is 1 eV or more lies 2.04 eV higher.", "Some polarisation reaches 1 per μm at 2.91 eV, and at 3.07 eV all of them do, a spread of 0.16 eV. The first polarisation lies at 49° from a and the last nearly perpendicular to the ab plane, 82° apart.", "Up to 10 eV, the mean ε₂, smoothed by 0.1 eV, has peaks of 3.3 at 4.5 eV, 5.3 at 5.5 eV, 6.7 at 6.5 eV and 6.9 at 7.6 eV.", "Sunlight (AM1.5G) offers 3.2 mA/cm² above the band gap of 2.79 eV, of which a film 500 nm thick on a mirror, with no reflection at its front, absorbs 2.2. With only the radiative loss of a perfect absorber with that gap, a film's efficiency would be 5.0%."]}, "run_times": {"this_property": ["HSE06 single point with band energies (12 atoms, 36 k-points, bands at 7 k-points): 33 s on 32 vCPUs (Intel Xeon).", "r²SCAN+rVV10 single point with independent-particle optics (12 atoms, 48 k-points, 146 bands, k·p interpolation between the k-points): 46 s on 16 vCPUs (Intel Xeon).", "r²SCAN+rVV10 single point with independent-particle optics (12 atoms, 48 k-points, 1 k-point for the optics, 25 empty bands): 15 s on 16 vCPUs (AMD EPYC).", "Together these used 34 vCPU-minutes."]}}